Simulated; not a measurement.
{"formula": "Hf2FePd9", "space_group": "P4/mmm", "property": "magnetocrystalline anisotropy and orbital moments", "method": {"name": "r²SCAN with spin–orbit coupling, in the projected form, by second variation, summed by tetrahedra", "program": "dft", "known_error": "On 20 ferromagnetic metals in our tests, given their measured structures and orders, it had the measured easy direction for 16 and the anisotropy constant within a factor of two for 10, but another order can reverse its sign. r²SCAN has no unique form for spins that can tilt. On 60 random magnets with small cells, in the DFT code but with smearing, older PAW data and coarser k-meshes, the spin–orbit part in its multicollinear form, which we trust less, differed from the projected form's by a median of 21%, and had the other sign for 6. In the projected form, second variation came within 10% of self-consistent runs for 56 of the 58 of those that had both."}, "notes": ["In the calculated order, spins are opposed in half of the Fe–Fe pairs at 3.95 Å and in all at 5.59 Å. The real crystal's pattern can be another.", "The anisotropy is for 0 K, and includes the dipolar energy. We haven't tested the orbital moments against measurements.", "An element's sites are numbered as they come in the structure.", "The remaining notes are on the crystal's structure and ground state.", "r²SCAN can give a metal moments that are too large, or that the real one lacks, and can choose the wrong order."], "caution": "Some of these results are doubtful; see the notes after them.", "structure": {"cell": {"a": 3.951, "c": 11.793}, "sites": [["Hf", "2g", 0, 0, 0.3272], ["Fe", "1a", 0, 0, 0], ["Pd", "1c", 0.5, 0.5, 0], ["Pd", "2e", 0, 0.5, 0.5], ["Pd", "2h", 0.5, 0.5, 0.3318], ["Pd", "4i", 0, 0.5, 0.1625]], "relaxed_in": "r²SCAN", "starting_structure": "a calculated one from the Alexandria database"}, "values": {"anisotropy_constant_MJ_per_m3": 0.078, "anisotropy_energy_meV_per_magnetic_atom": 0.09, "easy_axis": "a", "hard_axis": "c", "direction_is_clear_of_the_k_point_error": true, "orbital_moments_μB": {"spins along a": {"Fe": 0.07, "Pd4": 0.007}, "spins along b": {"Fe": 0.071, "Pd4": 0.009}}}, "ground_state": {"method": "r²SCAN", "program": "dft", "energy_above_hull_meV_per_atom": 0, "magnetic_order": "antiferromagnetic"}, "notes_on_the_results": {"notes": ["Spin–orbit coupling is added to the collinear state by second variation. In r²SCAN the spin moments within atomic spheres are Fe ±3.66; Pd4 ±0.06 and 0.00 μB.", "The easiest direction is a. Spins along b cost 0.090 meV per magnetic atom more, and along c, the hardest, 0.219. The barrier between the first two is K = 0.078 MJ/m³, to within about 0.018 from the k-points and how they are summed. The order has less symmetry than the crystal, and this is for the domain whose spins are reversed by the shortest step along b and kept by that along a.", "In meV per magnetic atom, the energy along b less that along a is made of +0.009 from spin–orbit coupling in second variation with smearing, +0.017 from removing the smearing and +0.065 from the dipolar fields between the atoms (without a sample's shape). Half the change in each element's spin–orbit energy is Hf +0.007, Fe +0.015, Pd −0.032. That splits what two elements cause together equally between them, and would add up to the first part if second order were exact. Here the shares add up to −0.009, which is far from it, so they are at best a rough guide to which element causes the anisotropy.", "Orbital moments are means over a site's atoms, projected on orthogonalised (Löwdin) atomic orbitals, in second variation, and positive where parallel to the atom's spin.", "The elements' parts nearly cancel, so second variation may be far off a self-consistent result.", "The dipolar part is summed over the spin density of the run without spin–orbit coupling. It leaves out each atom's field on itself, taking an atom to be all the points that lie nearest to it. With touching spheres as the atoms, it would be +0.064 meV per magnetic atom, in place of +0.065.", "In its projected form, r²SCAN sees the spin density only along the direction that is being tested, so a tilt of the spins away from that direction has no exchange field.", "The finest k-mesh has 1,200 points. The directions' energies are summed on it by tetrahedra, which have no smearing but converge more slowly with the k-mesh. The density, the spin and orbital moments and the elements' shares have a Gaussian smearing of 0.1 eV. The PAW data and the cutoff, of 561 eV, are the defaults of the DFT code."]}, "run_times": {"this_property": ["r²SCAN single point (24 atoms, 150 k-points, spin-polarised): 26 s on 16 vCPUs (AMD EPYC).", "NumPy and SciPy, dipolar sum over the spin density: 6 s on 16 vCPUs (AMD EPYC).", "r²SCAN single point with force-theorem magnetic anisotropy, continued from the converged state (24 atoms, 150 k-points, 1,200-point k-mesh for the non-self-consistent bands, spin-polarised): 5.2 min on 16 vCPUs (AMD EPYC).", "Together these used 93 vCPU-minutes."]}}